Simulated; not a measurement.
{"formula": "CuInHfSe3", "space_group": "P2_1/m", "property": "spin–orbit splittings at the band edges", "method": {"name": "r²SCAN with spin–orbit coupling", "program": "dft", "known_error": "In our tests on 11 semiconductors with no atom heavier than tellurium, r²SCAN's split-off energies were typically 5% under the measured ones (in Carrier and Wei, arXiv:cond-mat/0403409), while its gaps are usually too narrow, and its spin splittings have had only one test against measurement (Sakano et al., arXiv:1205.3005)."}, "notes": ["The bands, and so the gap, were made self-consistent with spin–orbit coupling, with no atom moved.", "The crystal has an inversion, which with time reversal keeps every level twofold, so no band's spins are split.", "Coordinates of k are in the reciprocal axes of the conventional cell.", "The remaining notes are on the crystal's structure and ground state.", "r²SCAN puts Cu's and Ag's filled d levels too high, so such a compound's gap is typically 0.6 to 1.1 eV too narrow, and can close."], "values": {"r²SCAN_gap_without_the_coupling_eV": 0.68, "r²SCAN_gap_with_the_coupling_eV": 0.64, "valence_top_at": "near k = (0.42, 0, −0.46)", "conduction_bottom_at": "near k = (0.1, 0, 0.19)", "valence_spin_splitting_meV": 0, "valence_spin_splitting_coefficient_α_eV_Å": 0, "conduction_spin_splitting_meV": 0, "conduction_spin_splitting_coefficient_α_eV_Å": 0}, "structure": {"cell": {"a": 8.098, "b": 3.833, "c": 10.171, "beta": 112.44}, "sites": [["Cu", "2e", 0.0773, 0.25, 0.1001], ["In", "2e", 0.275, 0.25, 0.8062], ["Hf", "2e", 0.6954, 0.25, 0.6666], ["Se", "2e", 0.0784, 0.25, 0.3389], ["Se", "2e", 0.5577, 0.25, 0.3738], ["Se", "2e", 0.7537, 0.25, 0.9375]], "relaxed_in": "r²SCAN", "starting_structure": "a calculated one from the Open Quantum Materials Database"}, "ground_state": {"method": "r²SCAN", "program": "dft", "energy_above_hull_meV_per_atom": 80, "magnetic_order": "none"}, "notes_on_the_results": {"notes": ["Without the coupling, neither edge is a threefold level that lies clear of the other bands, so no split-off energy is given."]}, "run_times": {"this_property": ["r²SCAN+SOC single point with band energies (12 atoms, 60 k-points, with a search for the band edges over many further k-points): 22 s on 16 vCPUs (AMD EPYC)."]}}